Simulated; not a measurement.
{"material": "amorphous Hf₂In₂O₇ on GaN", "family": "amorphous insulators on GaN and silicon carbide", "design": {"channel": "GaN", "host": "In", "guest": "Hf", "share": 0.5, "nitrogen": 0}, "what": "one cell of amorphous Hf₂In₂O₇", "formula": "Hf20In20O70", "method": "Quenched from the melt with the learned potential PET-MAD, which also gave the vibrations, and relaxed with its cell in r²SCAN (our DFT code). The gap with vibrations is from one snapshot, so its difference from the gap at rest is noisy. A gap is at Γ. It passes over one filled level for every 20 anions, and up to as many empty ones that are spread over fewer than ten atoms. The optical permittivity is from r²SCAN in VASP.", "check_against_measurements": {"summary": "Barriers for holes were compared with 18 photoemission values from three groups, mostly of simple oxides on GaN. A change of insulator within one group's values was 0.63 eV off, against 1.03 eV for predicting no change, but among the metal oxides alone it was hardly better than predicting no change. Barriers for electrons failed the same check (1.6 eV off, no better than no change), and oxynitrides, the interface's own dipole and the other properties are unchecked.", "properties": {"barrier for holes": {"bar": "missed, with an error in a change of 0.63 eV, where 0.5 was allowed and predicting no change gives 1.03", "least_change_taken_as_resolved": "0.65 eV"}}, "failed": {"barrier for electrons": "an error in a change of 1.63 eV, against a bar of 0.50 and 1.60 for predicting no change"}}, "known_limit": "Against 12 measured cases on GaN and SiC, ten of this method's conduction edges were within about 0.8 eV, as often high as low. MgO's was about 3 eV too low, and that of an oxide of Al and Ti 1.5 eV too high. So a change in the barrier for electrons between insulators was no better than predicting none.", "caveats": ["By our own rule, a cell is partly crystallised if its cations' strongest Bragg peak is over half a perfect crystal's. Glassy ones have 0.15 to 0.4 of it, and some lie between.", "The hybrid's gaps of these glasses can miss those of real films by about 2 eV either way. Silica's is 9.9 eV against a measured 8.9 (Afanas'ev and Stesmans, 2000), and MgO's barriers on GaN are 2.3 eV for holes and 0.1 for electrons, against a measured 1.2 and 2.8 (Supardan and colleagues, 2019)."], "quench_ps": 13.8, "partly_crystallised": false, "density_g_cm3": 7.857, "optical_permittivity_zz": 4.079, "gap_ev": {"r2scan": 2.77, "hse06": 3.807, "dielectric_dependent_pbe0": 4.503, "dielectric_dependent_pbe0_with_vibrations": 4.218}, "cations": {"Hf": {"anions_around": 6.15, "median_bond_angstrom": 2.092}, "In": {"anions_around": 5.3, "median_bond_angstrom": 2.151}}, "largest_force_left_ev_angstrom": 0.057, "structure_from_learned_potential": {"lattice_angstrom": [[11.386, 0.0, 0.0], [0.0, 11.386, 0.0], [0.0, 0.0, 11.386]], "sites_fractional": [["Hf", 0.3092, 0.8758, 0.0516], ["O", 0.9228, 0.951, 0.2268], ["O", 0.734, 0.015, 0.0163], ["In", 0.9995, 0.5078, 0.2267], ["O", 0.224, 0.1675, 0.9854], ["In", 0.6726, 0.9449, 0.5855], ["O", 0.3102, 0.2491, 0.2391], ["O", 0.3266, 0.7065, 0.0805], ["In", 0.5188, 0.4133, 0.0319], ["O", 0.68, 0.0213, 0.4217], ["O", 0.8434, 0.8811, 0.5025], ["O", 0.5823, 0.4248, 0.212], ["O", 0.5055, 0.322, 0.5773], ["In", 0.4846, 0.8183, 0.3566], ["O", 0.0669, 0.282, 0.1243], ["Hf", 0.8525, 0.9656, 0.8971], ["O", 0.5469, 0.2786, 0.8465], ["In", 0.7858, 0.1615, 0.4431], ["O", 0.7773, 0.621, 0.8796], ["O", 0.6217, 0.1746, 0.1334], ["In", 0.2257, 0.3572, 0.3665], ["O", 0.468, 0.5681, 0.6123], ["O", 0.6535, 0.5354, 0.4528], ["In", 0.977, 0.9397, 0.6162], ["O", 0.4561, 0.1409, 0.3818], ["Hf", 0.58, 0.0008, 0.1004], ["O", 0.2552, 0.7145, 0.5935], ["Hf", 0.097, 0.1515, 0.4775], ["O", 0.3129, 0.9814, 0.8961], ["In", 0.3474, 0.5928, 0.225], ["O", 0.6726, 0.3011, 0.379], ["O", 0.3833, 0.4591, 0.3698], ["In", 0.4895, 0.3084, 0.3256], ["Hf", 0.2391, 0.3231, 0.0858], ["In", 0.4841, 0.4221, 0.7447], ["O", 0.4005, 0.0123, 0.1417], ["Hf", 0.3881, 0.1547, 0.8959], ["Hf", 0.3311, 0.5774, 0.5137], ["O", 0.7899, 0.7151, 0.3359], ["O", 0.9505, 0.4969, 0.0346], ["O", 0.9782, 0.0546, 0.005], ["O", 0.3239, 0.2022, 0.7392], ["Hf", 0.1222, 0.0415, 0.9097], ["O", 0.8888, 0.8148, 0.9737], ["O", 0.7367, 0.9272, 0.7586], ["In", 0.9771, 0.1281, 0.1746], ["Hf", 0.9798, 0.3355, 0.9697], ["O", 0.8578, 0.3906, 0.5861], ["O", 0.8781, 0.3704, 0.8228], ["O", 0.0475, 0.3135, 0.4004], ["Hf", 0.685, 0.202, 0.9457], ["Hf", 0.3102, 0.0651, 0.2926], ["O", 0.3221, 0.6972, 0.3785], ["Hf", 0.8628, 0.6543, 0.0301], ["O", 0.0278, 0.5283, 0.6927], ["O", 0.2626, 0.2013, 0.4829], ["Hf", 0.8932, 0.237, 0.7051], ["O", 0.8518, 0.1976, 0.2821], ["O", 0.5431, 0.0725, 0.9263], ["O", 0.0067, 0.9709, 0.7902], ["O", 0.1773, 0.4727, 0.226], ["In", 0.843, 0.5296, 0.7399], ["In", 0.2961, 0.5688, 0.9309], ["O", 0.2009, 0.4638, 0.5252], ["O", 0.0525, 0.7949, 0.37], ["O", 0.732, 0.2161, 0.6119], ["O", 0.2319, 0.8927, 0.2248], ["O", 0.8177, 0.4677, 0.2377], ["In", 0.1306, 0.6775, 0.7223], ["Hf", 0.0588, 0.8443, 0.1957], ["O", 0.5774, 0.7445, 0.7593], ["O", 0.1365, 0.9026, 0.0293], ["O", 0.1373, 0.9876, 0.5396], ["O", 0.403, 0.2734, 0.0222], ["O", 0.3498, 0.474, 0.0848], ["In", 0.7736, 0.8998, 0.3192], ["O", 0.5131, 0.0162, 0.6576], ["Hf", 0.0233, 0.4351, 0.5343], ["Hf", 0.6765, 0.5837, 0.2792], ["O", 0.3588, 0.9391, 0.4146], ["Hf", 0.7406, 0.3113, 0.1899], ["O", 0.85, 0.2437, 0.0572], ["Hf", 0.6228, 0.6544, 0.6105], ["O", 0.9322, 0.1149, 0.5568], ["O", 0.6603, 0.4845, 0.6932], ["O", 0.3049, 0.4656, 0.765], ["O", 0.0199, 0.7639, 0.6098], ["In", 0.1845, 0.327, 0.7648], ["O", 0.1269, 0.094, 0.3077], ["O", 0.7025, 0.6507, 0.1015], ["In", 0.6063, 0.6842, 0.9366], ["O", 0.8032, 0.6541, 0.6038], ["O", 0.5197, 0.6618, 0.2659], ["O", 0.6088, 0.8952, 0.2364], ["O", 0.9818, 0.5572, 0.4126], ["In", 0.4227, 0.1538, 0.5726], ["O", 0.0468, 0.2118, 0.8394], ["O", 0.1573, 0.4033, 0.9413], ["Hf", 0.9137, 0.711, 0.4726], ["O", 0.067, 0.2802, 0.6279], ["O", 0.5215, 0.8486, 0.9862], ["Hf", 0.6726, 0.3779, 0.5461], ["O", 0.1992, 0.707, 0.8785], ["O", 0.5874, 0.7933, 0.5074], ["O", 0.4906, 0.5452, 0.905], ["In", 0.2085, 0.8354, 0.4588], ["O", 0.995, 0.6865, 0.1596], ["O", 0.807, 0.1439, 0.8306], ["In", 0.5444, 0.9205, 0.8126], ["O", 0.6892, 0.3673, 0.0165]]}, "structure_after_r2scan": {"lattice_angstrom": [[11.465, -0.146, -0.105], [-0.146, 11.427, -0.149], [-0.105, -0.149, 11.274]], "sites_fractional": [["Hf", 0.2998, 0.8668, 0.041], ["O", 0.9192, 0.953, 0.2303], ["O", 0.7286, 0.0171, 0.0149], ["In", 0.0019, 0.5113, 0.227], ["O", 0.2209, 0.1704, 0.9791], ["In", 0.6742, 0.9478, 0.5858], ["O", 0.3059, 0.2475, 0.2396], ["O", 0.3265, 0.7031, 0.0835], ["In", 0.5208, 0.41, 0.0286], ["O", 0.6802, 0.0187, 0.4208], ["O", 0.8421, 0.8799, 0.5049], ["O", 0.5831, 0.4222, 0.2131], ["O", 0.509, 0.3168, 0.5749], ["In", 0.482, 0.8208, 0.3574], ["O", 0.0684, 0.2817, 0.1239], ["Hf", 0.8476, 0.963, 0.902], ["O", 0.5431, 0.2778, 0.8481], ["In", 0.7863, 0.1612, 0.4408], ["O", 0.7799, 0.6208, 0.8802], ["O", 0.6204, 0.1743, 0.132], ["In", 0.2254, 0.3591, 0.3673], ["O", 0.4711, 0.5653, 0.6126], ["O", 0.6547, 0.5312, 0.4536], ["In", 0.9801, 0.9437, 0.6133], ["O", 0.4544, 0.1411, 0.3771], ["Hf", 0.5746, 0.9997, 0.0986], ["O", 0.2639, 0.7217, 0.5996], ["Hf", 0.1005, 0.1542, 0.4789], ["O", 0.3023, 0.9805, 0.8923], ["In", 0.3463, 0.5917, 0.227], ["O", 0.6731, 0.2985, 0.377], ["O", 0.3843, 0.461, 0.3723], ["In", 0.4877, 0.3103, 0.3276], ["Hf", 0.2403, 0.3232, 0.0854], ["In", 0.4866, 0.4201, 0.7424], ["O", 0.3965, 0.0101, 0.1333], ["Hf", 0.3857, 0.151, 0.8951], ["Hf", 0.3333, 0.5833, 0.5157], ["O", 0.7909, 0.714, 0.3349], ["O", 0.95, 0.497, 0.0356], ["O", 0.9772, 0.0542, 0.0079], ["O", 0.3234, 0.1973, 0.7371], ["Hf", 0.1176, 0.0387, 0.9101], ["O", 0.8754, 0.8162, 0.987], ["O", 0.7301, 0.9268, 0.7618], ["In", 0.976, 0.1308, 0.1781], ["Hf", 0.9783, 0.3354, 0.9712], ["O", 0.8601, 0.3891, 0.5841], ["O", 0.883, 0.3732, 0.8206], ["O", 0.0497, 0.3131, 0.4007], ["Hf", 0.6837, 0.1987, 0.9444], ["Hf", 0.3088, 0.0618, 0.2858], ["O", 0.322, 0.7005, 0.3807], ["Hf", 0.8574, 0.6518, 0.0368], ["O", 0.03, 0.5395, 0.6935], ["O", 0.264, 0.2088, 0.4861], ["Hf", 0.8948, 0.2355, 0.706], ["O", 0.8517, 0.2018, 0.2821], ["O", 0.5383, 0.0697, 0.9226], ["O", 0.9984, 0.9634, 0.7923], ["O", 0.1788, 0.4739, 0.2264], ["In", 0.8478, 0.5317, 0.7398], ["In", 0.3027, 0.5676, 0.9312], ["O", 0.2006, 0.4725, 0.5257], ["O", 0.0533, 0.8019, 0.371], ["O", 0.7323, 0.2129, 0.611], ["O", 0.2305, 0.8927, 0.2188], ["O", 0.8174, 0.472, 0.237], ["In", 0.1368, 0.6887, 0.7249], ["Hf", 0.0549, 0.8502, 0.1963], ["O", 0.5794, 0.7402, 0.7588], ["O", 0.1287, 0.8984, 0.0244], ["O", 0.1418, 0.9952, 0.5453], ["O", 0.4026, 0.2698, 0.0257], ["O", 0.3539, 0.4717, 0.0842], ["In", 0.7708, 0.8961, 0.3179], ["O", 0.5114, 0.012, 0.653], ["Hf", 0.0251, 0.4378, 0.5364], ["Hf", 0.6724, 0.5813, 0.2799], ["O", 0.3569, 0.9434, 0.4142], ["Hf", 0.7403, 0.3119, 0.1912], ["O", 0.8491, 0.2442, 0.0577], ["Hf", 0.6279, 0.6522, 0.6077], ["O", 0.9342, 0.1161, 0.5546], ["O", 0.6636, 0.485, 0.6928], ["O", 0.309, 0.4597, 0.7692], ["O", 0.0304, 0.7702, 0.6062], ["In", 0.1877, 0.3201, 0.7698], ["O", 0.1266, 0.0908, 0.3071], ["O", 0.6968, 0.6459, 0.1018], ["In", 0.6078, 0.6857, 0.9355], ["O", 0.8085, 0.6551, 0.6038], ["O", 0.5197, 0.6607, 0.2709], ["O", 0.6044, 0.8947, 0.2334], ["O", 0.9836, 0.5589, 0.4146], ["In", 0.4218, 0.1484, 0.5692], ["O", 0.0419, 0.2071, 0.8363], ["O", 0.1559, 0.4039, 0.9426], ["Hf", 0.916, 0.7122, 0.4721], ["O", 0.0685, 0.2858, 0.629], ["O", 0.5181, 0.8473, 0.9814], ["Hf", 0.6756, 0.3747, 0.5463], ["O", 0.2252, 0.7172, 0.8777], ["O", 0.5888, 0.7905, 0.5076], ["O", 0.4944, 0.543, 0.9055], ["In", 0.2098, 0.8386, 0.4657], ["O", 0.996, 0.689, 0.1612], ["O", 0.807, 0.1443, 0.8309], ["In", 0.5408, 0.9159, 0.8074], ["O", 0.6902, 0.3649, 0.017]]}, "run_times": ["r²SCAN and HSE06 on the channel's crystal in our DFT code (4 atoms): 11 s on 16 vCPUs (Intel Xeon).", "melt, quench and vibrations of the glass with PET-MAD, 6 runs (110 atoms): 1,872 to 2,342 s each on 4 vCPUs (AMD EPYC).", "r²SCAN relaxation of the glass in our DFT code, 6 runs (110 atoms): 226 to 699 s each on 16 vCPUs (Intel Xeon).", "levels of the glass in our DFT code, once with HSE06 and twice with dielectric-dependent PBE0, 6 runs (110 atoms): 588 to 1,916 s each on 16 vCPUs (AMD EPYC, Intel Xeon).", "melt and quench of the insulator on the channel with PET-MAD, 10 runs (287 atoms): 1,020 to 1,874 s each on 16 vCPUs (AMD EPYC, Intel Xeon).", "r²SCAN relaxation of the stack in our DFT code, 10 runs (377 atoms): 454 to 1,909 s each on 16 vCPUs (Intel Xeon)."]}